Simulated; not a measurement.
{"formula": "TaRuAs", "space_group": "F-43m", "property": "band gap under pressure", "method": {"name": "r²SCAN, from cells of slightly less and more volume with the shape and atoms relaxed, at 0 K", "program": "dft", "known_error": "In our tests of r²SCAN on nine mostly stiff crystals without moments, the gap's dE/d ln V was on average 1.0 eV from the measured one and its dE/dP 7 meV per GPa, though a soft crystal's error per GPa can be many times that."}, "notes": ["The slopes leave out spin–orbit coupling, which can change them."], "caution": "Some of these results are doubtful; see the notes after them.", "structure": {"cell": {"a": 5.934}, "sites": [["Ta", "4a", 0, 0, 0], ["Ru", "4c", 0.25, 0.25, 0.25], ["As", "4b", 0.5, 0.5, 0.5]], "relaxed_in": "r²SCAN", "starting_structure": "a calculated one from the Alexandria database"}, "values": {"gap_slope_with_pressure_meV_per_GPa": null, "gap_slope_with_log_volume_eV": null, "least_direct_gap_slope_with_log_volume_eV": -8.25, "hydrostatic_bulk_modulus_GPa": 207}, "ground_state": {"method": "r²SCAN", "program": "dft", "energy_above_hull_meV_per_atom": 0, "band_gap_eV": 0.88, "band_gap_with_spin_orbit_eV": 0.86, "magnetic_order": "none"}, "notes_on_the_results": {"notes": ["With 2% less and more volume (steps of 0.02 in ln V), and the shape and atoms relaxed, the pressure changes by +4.32 and −3.95 GPa, which is a bulk modulus of 207 GPa.", "The r²SCAN gap changes by −26 meV when squeezed and by −98 meV when stretched. Those make no single slope, as the bottom of the conduction bands moves to another k-point when stretched. The squeezed side alone gives a dE/d ln V of 1.28 eV and the stretched side −4.92, and neither counts as a result.", "The least direct gap changes by +167 meV when squeezed and by −163 meV when stretched, so its dE/d ln V is −8.25 eV and its dE/dP is 39.9 meV per GPa.", "The remaining notes are on the crystal's structure and ground state.", "At its size, the gap in r²SCAN is typically 20 to 40% too narrow, by our tests, and can be under half the real one."]}, "run_times": {"this_property": ["r²SCAN relaxation in a fixed cell, 3 runs (3 atoms, 9×9×9 k-mesh, 1 step): 6 to 7 s each on 4 vCPUs (AMD EPYC), summing to 20 s.", "r²SCAN single point with band energies, 3 runs (3 atoms): from 5 s (6×6×6 k-mesh, bands at 34 k-points) to 5 s (432 k-points, bands at 33 k-points) on 4 vCPUs (AMD EPYC), summing to 15 s.", "Together these used 2.3 vCPU-minutes."]}}